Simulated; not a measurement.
{"reaction": "[Au(C₂O₄)(H₂O)]⁻ ⇌ [Au(C₂O₄)(OH)]²⁻ + H⁺", "what": "Loss of a proton from Au(I) with 1 × oxalate, at a net charge of −1", "ligand": {"name": "oxalate", "as_a_neutral_molecule": "C₂H₂O₄", "SMILES_without_its_movable_protons,_and_with_its_donors_numbered": "[O-:1]C(=[O:2])C([O-:3])=[O:4]"}, "about": "An equilibrium in water at 25 °C and infinite dilution, of the sort that decides what wet etches, cleans and polishes dissolve and keep in solution. A complex here has one central atom, and is given in its lowest form found, with whatever number of bound waters that has. Ions and ligands are crossed to fill series, so many of these species would really precipitate, polymerise or react further, or form too slowly to be seen, and none of that is considered.", "series": ["Loss of a proton from M(I) with 1 × oxalate, at a net charge of −1", "Loss of a proton from Au(I) with 1 × L, at a net charge of −1", "Loss of a proton from Au(I) with n × oxalate, at a net charge of +1 − 2n", "Loss of a proton from Au(I) with 1 × oxalate, at a net charge of q"], "method": {"solvent": "There are two models of the water, both inside a continuum. The fuller one gives each solute 12 explicit outer waters, beyond any that are bound to its centre. The other has no outer waters. The continuum has no hydrogen bonds, and hydrates small or highly charged ions too weakly, so without outer waters a reaction that neutralises charge is often too favourable by many powers of ten.", "structures": "The learned potential OrbMol-v2, with a cheap continuum and corrections from DFT, searched the number of bound waters, the donors, the protons' places, the shape and the conformation. The lowest forms were then relaxed in B3LYP-D4 by PySCF, in C-PCM water with SMD's radii, with def2-SVP on H to F, def2-TZVP on heavier atoms (less the main groups' f functions), and diffuse functions on N, chalcogens and halogens. They were ranked by their free energy in ωB97M-V, the main method, less 8 kJ/mol for each bound water, which is our estimate of its gain from outer waters. The lowest was given outer waters, as were any close second and any likely form with one or two more bound waters, which may last only among outer ones. The lowest of those was then taken, by that method and the potential's vibrations, or by DFT's own where those were in doubt. It's used in every method. The model with no outer waters uses the form from which that cluster was begun, which needn't be its own lowest. Except under its clusters, a species is described below as it is with no outer waters.", "outer_waters": "The learned potential searched about 250 arrangements of the outer waters on that form, and B3LYP-D4 relaxed the whole of the likeliest cluster in which the solute keeps its protons and ligands. Its vibrations are from one-sided differences of DFT's forces, less the potential's estimate of their anharmonic error. A solute X has the chemical potential of X(H₂O)₁₂, less that of (H₂O)₁₂ at a twelfth of the liquid's concentration. One minimum so stands for the liquid's many arrangements. Bound waters may come off as it relaxes, which leaves more than 12 outer ones, and those further ones are subtracted at water's own chemical potential. The solute's conformation isn't searched again among the waters, so it may keep an inner hydrogen bond that they would really open. A free ligand, or an ion with only water's ligands, usually has the mean of two or three independent searches. Any CCSD(T) value with outer waters is ωB97M-V's, plus what CCSD(T) changes in the reaction without them, in which each proton is for this counted as H₃O⁺ less H₂O. There is none if a species has another form among the waters.", "free_energies": "All methods share the terms for nuclear motion: a rigid rotor with B3LYP-D4's unscaled harmonic vibrations, from differences of its forces, with Grimme's free-rotor entropy for modes under about 100 cm⁻¹. Small imaginary wavenumbers, which waters' nearly free turns often give, count as real. The terms include the spin's multiplicity and the symmetry number, which for a complex and its clusters is that of its donors on the nearest ideal polyhedron, halved if it's chiral and its ligand isn't. A linear complex has the whole molecule's, if that is larger. Other forms, conformers and orbital degeneracy aren't counted. Solutes are at 1 mol/L, and water is the pure liquid.", "energies": "Final energies are single points by PySCF, in the def2-TZVPD basis with density fitting, in SMD's continuum of water at 25 °C, with SMD18's radii for Br and I and at least 2 Å for each metal. Elements past Kr have def2's scalar-relativistic core potentials, and there is no other relativity, no spin–orbit coupling and no counterpoise correction. The second continuum is C-PCM, with 1.2 times the van der Waals radii (1.32 Å for H, and at least 2.4 Å for metals) and no surface tensions. The values in a vacuum are on the same structures. There most ions with two or more negative charges don't bind their last electrons, which only the basis holds in. CCSD(T) is a composite estimate of its basis limit in a vacuum, with ωB97M-V's solvation energy added: Hartree–Fock in quadruple zeta, MP2's correlation extrapolated from triple and quadruple zeta (both by PySCF), and Psi4's DLPNO-CCSD(T) less its local MP2 in triple zeta, with its normal cut-offs, but for a tight one on pairs and looser ones on triples. The bases are jun-cc-pV(n+d)Z for H, B to F and Al to Cl, cc-pwCVnZ for the d block, and aug-cc-pwCVnZ less its highest diffuse shell for the heavier p block, with core potentials from Cu on. The d block's outer cores and the heavier p block's d shells are correlated, and other cores are frozen. On 14 small reactions of ours, the local approximation was 0.014 eV (0.6% of their mean size) from canonical CCSD(T) on average, and at most 0.04 eV (3%), and bound every complex a little too weakly.", "water": "With outer waters, a water molecule's chemical potential is the step from (H₂O)₁₂ to (H₂O)₁₃, by the means of about 16 searches of each. Without them, it's that of one molecule in the continuum, at 55.34 mol/L.", "protons": "With outer waters, the proton's chemical potential is calculated, as the step from (H₂O)₁₂ to H⁺(H₂O)₁₂. Without them it isn't calculated: its hydration free energy is −1112.5 kJ/mol, which Tissandier and colleagues derived from measurements (as given by Kelly, Cramer and Truhlar, J. Phys. Chem. B 111, 408).", "properties": "Charges, spins and Wiberg's bond orders are of ωB97M-V's orbitals in SMD, in intrinsic atomic orbitals that are built on the free atoms' Hartree–Fock orbitals. The frontier levels are that calculation's too, where the lowest empty one is often a diffuse state, and the dipole is about the centre of mass.", "tests": "Of 464 species that were searched again with twice the starts, 13 came out over 14 kJ/mol lower with outer waters, which is 2.5 powers of ten in a constant, and 13 as much higher. The largest fall was 25 kJ/mol. Of 925 searches of outer waters on ions that had several, 1 ended over 25 kJ/mol above their middle one, or the lower of two. Such a stray is left out, but wouldn't be noticed in a complex with a ligand, which nearly always has only one. In 189 reactions with no outer waters, ωB97M-V/def2-QZVPPD was 2.9 kJ/mol from the main method on average (4.2% of their free energies' mean size). In 189 reactions with no outer waters, ωB97M-V by Psi4 was 0.9 kJ/mol from the main method on average (1.3% of their free energies' mean size).", "runs": "The runs below include those on rival forms, whose warnings needn't apply to the forms that are used."}, "results": [{"model": "with 12 outer waters", "equation": "[Au(C₂O₄)(H₂O)]⁻ ⇌ [Au(C₂O₄)(OH)]²⁻ + H⁺", "known_error": "Against 183 pKa values of complexes and oxoacids that were measured, or follow from measured constants, ωB97M-V's values with 12 outer waters were 1.6 powers of ten off on average (26% of their mean size), with a mean error of −0.3. The other methods' average misses were: PBE0-D3(BJ) 2.2, r²SCAN-D4 2.6, CCSD(T) 2.1 (on 81). Between like-charged cases that differ only in the ion or the ligand, the 1548 changes were off by 55% of their measured mean size, and 90% of the 1221 of a power of ten or more had the right sign. Within one oxidation state, the 563 changes were off by 80% of their measured mean size, and 85% of the 362 of a power of ten or more had the right sign. The check of ωB97M-V, whose marks were 2 powers of ten, 50% and 85%, was missed. For the 29 with this case's charges, the mean error was +0.0, with a standard deviation of 1.6. Too few have this ion or this ligand to give an error for those.", "scatter": "Independent searches of one solute's outer waters scatter by about 6 kJ/mol, which here is a standard deviation of about 1.4 in the value.", "pKa": {"ωB97M-V": 8.0, "PBE0-D3(BJ)": 7.5, "r²SCAN-D4": 6.7, "CCSD(T)": 8.0}, "agreement": "The 4 methods agree in sign, and span 1.3, or 16% of ωB97M-V's value. They share the structures and the model of the water, whose errors aren't in that spread."}, {"model": "with no outer waters", "equation": "[Au(C₂O₄)(H₂O)]⁻ ⇌ [Au(C₂O₄)(OH)]²⁻ + H⁺", "known_error": "Against 184 pKa values of complexes and oxoacids that were measured, or follow from measured constants, ωB97M-V's values with no outer waters were 3.7 powers of ten off on average (61% of their mean size), with a mean error of −1.6. The other methods' average misses were: PBE0-D3(BJ) 3.7, r²SCAN-D4 3.6, LC-ωPBE-D3(BJ) 3.8, CCSD(T) 4.3 (on 98). Between like-charged cases that differ only in the ion or the ligand, the 1583 changes were off by 91% of their measured mean size, and 87% of the 1256 of a power of ten or more had the right sign. Within one oxidation state, the 564 changes were off by 118% of their measured mean size, and 85% of the 363 of a power of ten or more had the right sign. The check of ωB97M-V, whose marks were 2 powers of ten, 50% and 85%, was missed. For the 29 with this case's charges, the mean error was +2.8, with a standard deviation of 2.9. Too few have this ion or this ligand to give an error for those.", "pKa": {"ωB97M-V": 4.7, "PBE0-D3(BJ)": 6.2, "r²SCAN-D4": 4.4, "LC-ωPBE-D3(BJ)": 7.1, "CCSD(T)": 6.2}, "agreement": "The 5 methods agree in sign, and span 2.7, or 57% of ωB97M-V's value. They share the structures and the model of the water, whose errors aren't in that spread.", "in_another_continuum": {"ωB97M-V in C-PCM": 4.8}}], "free_energy's_parts_kJ_per_mol": {"ωB97M-V energy in a vacuum": 1572.2, "ωB97M-V SMD solvation": -381.8, "the protons' cited hydration": -1112.5, "B3LYP-D4 nuclear motion, with spin and symmetry": -51.3, "total with no outer waters": 26.6, "ωB97M-V change to the model with outer waters": 19.3, "total with 12 outer waters": 45.8}, "species": [{"species": "[Au(C₂O₄)(H₂O)]⁻", "spin": "singlet", "coordination_number": 2, "shape": "linear", "opposite_each_other": ["H₂O and carboxyl O of C₂O₄"], "bonds_to_the_centre": [{"donor": "carboxyl O of C₂O₄", "B3LYP-D4_lengths_Å": [2.03], "ωB97M-V_bond_orders": [0.4]}, {"donor": "H₂O", "B3LYP-D4_lengths_Å": [2.091], "ωB97M-V_bond_orders": [0.28]}], "ωB97M-V_charges_e": {"Au": 0.54, "C₂O₄": -1.72, "H₂O": 0.18}, "most_positive_proton": {"on": "O", "ωB97M-V_charge_e": 0.453, "B3LYP-D4_bond_length_Å": 0.974}, "ωB97M-V_levels_eV": {"highest filled": -9.276, "lowest empty": 0.653}, "ωB97M-V_dipole_D": 30.15, "ωB97M-V_SMD_solvation_energy_kJ_per_mol": -420.0, "CCSD_T1_diagnostic": 0.0192, "B3LYP-D4_zero_point_energy_kJ_per_mol": 131.5, "symmetry_number": 1, "searched": {"relaxations by the learned potential": 220, "constitutions ranked by DFT": 15, "forms that DFT began to relax": 9}, "other_forms": [{"form": "[Au(C₂HO₄)(OH)]⁻", "spin": "singlet", "shape": "linear", "donors": {"carboxyl O of C₂HO₄": 1, "OH": 1}, "the_ligands'_movable_protons_are_on": {"carboxyl O": 1}, "free_energy_above_it_with_no_outer_waters_kJ_per_mol": {"ωB97M-V": 5.4, "PBE0-D3(BJ)": 1.3, "r²SCAN-D4": -3.0, "LC-ωPBE-D3(BJ)": 4.8}}], "B3LYP-D4_harmonic_wavenumbers_cm⁻¹": "22 28 58 77 157 160 166 291 361 418 542 579 745 757 814 834 913 1300 1453 1589 1599 1643 3711 3778", "B3LYP-D4_atoms_Å": "Au 0.000 0.000 0.000; O 0.648 -0.838 -2.964; C 0.100 -1.745 -2.331; O -0.278 -1.689 -1.092; C -0.200 -3.102 -3.002; O 0.714 -3.960 -2.948; O -1.322 -3.208 -3.554; O 0.259 1.713 1.171; H 0.825 1.553 1.947; H -0.583 2.054 1.524", "forms_compared_with_outer_waters": {"about": "Each is from its own search, and as DFT left it. Their free energies are by ωB97M-V and the learned potential's vibrations, and are unsure by about 10 kJ/mol. ", "forms": [{"form": "[Au(C₂O₄)(H₂O)]⁻", "spin": "singlet", "shape": "linear", "donors": {"carboxyl O of C₂O₄": 1, "H₂O": 1}, "free_energy_kJ_per_mol": 0}, {"form": "[Au(C₂HO₄)(OH)]⁻", "spin": "singlet", "shape": "linear", "donors": {"carboxyl O of C₂HO₄": 1, "OH": 1}, "the_ligands'_movable_protons_are_on": {"carboxyl O": 1}, "free_energy_kJ_per_mol": 11}]}, "its_clusters_with_outer_waters": [{"hydrogen_bonds_given_to_the_outer_waters": 2, "hydrogen_bonds_taken_from_them": 5, "ωB97M-V_charge_on_them_e": -0.1, "B3LYP-D4_bonds_to_the_centre_Å": {"carboxyl O of C₂O₄": [2.039], "H₂O": [2.057]}, "ωB97M-V_chemical_potential_less_that_with_no_outer_waters_kJ_per_mol": -21.3}], "the_first_cluster's_B3LYP-D4_atoms_Å": "Au 0.000 0.000 0.000; O 0.647 -1.272 -2.839; C 0.120 -2.072 -2.058; O -0.240 -1.840 -0.845; C -0.146 -3.516 -2.524; O 0.610 -4.408 -2.063; O -1.076 -3.680 -3.353; O 0.173 1.832 0.918; H 1.148 2.079 1.041; H -0.245 1.815 1.827; O 3.847 0.166 0.264; H 3.437 -0.622 0.695; H 3.600 0.078 -0.691; O 2.678 -2.096 1.358; H 2.730 -2.718 0.583; H 1.736 -1.879 1.439; O 3.478 -3.758 -5.066; H 2.871 -4.500 -4.802; H 4.163 -4.173 -5.612; O 3.191 -0.152 -2.382; H 2.250 -0.412 -2.466; H 3.680 -0.982 -2.586; O -1.832 -1.814 -5.211; H -2.798 -1.740 -5.179; H -1.597 -2.426 -4.471; O -0.681 -5.425 -5.498; H -0.905 -4.896 -4.699; H -0.729 -4.766 -6.228; O 2.942 -3.781 -0.747; H 3.492 -3.371 -1.452; H 2.086 -3.992 -1.189; O 1.786 -5.722 -4.259; H 1.437 -5.366 -3.412; H 0.991 -5.692 -4.843; O 4.406 -2.597 -2.808; H 5.371 -2.679 -2.773; H 4.125 -3.036 -3.656; O -0.897 -3.310 -7.329; H -1.283 -2.720 -6.634; H -1.603 -3.420 -7.984; O -1.006 1.766 3.302; H -0.760 2.516 3.868; H -0.742 0.980 3.808; O 2.701 2.416 1.124; H 2.988 2.567 2.038; H 3.160 1.573 0.836"}, {"species": "[Au(C₂O₄)(OH)]²⁻", "spin": "singlet", "coordination_number": 2, "shape": "linear", "opposite_each_other": ["OH and carboxyl O of C₂O₄"], "bonds_to_the_centre": [{"donor": "carboxyl O of C₂O₄", "B3LYP-D4_lengths_Å": [2.057], "ωB97M-V_bond_orders": [0.32]}, {"donor": "OH", "B3LYP-D4_lengths_Å": [2.012], "ωB97M-V_bond_orders": [0.44]}], "ωB97M-V_charges_e": {"Au": 0.46, "C₂O₄": -1.76, "OH": -0.7}, "most_positive_proton": {"on": "O", "ωB97M-V_charge_e": 0.379, "B3LYP-D4_bond_length_Å": 0.969}, "ωB97M-V_levels_eV": {"highest filled": -9.149, "lowest empty": 1.071}, "ωB97M-V_dipole_D": 17.46, "ωB97M-V_SMD_solvation_energy_kJ_per_mol": -801.8, "CCSD_T1_diagnostic": 0.0181, "B3LYP-D4_zero_point_energy_kJ_per_mol": 97.8, "symmetry_number": 1, "searched": {"relaxations by the learned potential": 220, "constitutions ranked by DFT": 6, "forms that DFT began to relax": 9}, "B3LYP-D4_harmonic_wavenumbers_cm⁻¹": "54i 16 55 85 163 172 176 292 359 513 533 753 817 835 840 914 1314 1471 1588 1625 3784", "B3LYP-D4_atoms_Å": "Au 0.000 0.000 0.000; O 2.868 -4.116 -0.128; C 2.927 -3.108 -0.875; O 3.443 -3.034 -2.019; C 2.316 -1.806 -0.318; O 1.068 -1.651 -0.606; O 3.018 -1.024 0.338; O -1.074 1.602 0.571; H -1.982 1.457 0.266", "its_clusters_with_outer_waters": [{"hydrogen_bonds_given_to_the_outer_waters": 1, "hydrogen_bonds_taken_from_them": 7, "ωB97M-V_charge_on_them_e": -0.48, "B3LYP-D4_bonds_to_the_centre_Å": {"carboxyl O of C₂O₄": [2.056], "OH": [2.016]}, "ωB97M-V_chemical_potential_less_that_with_no_outer_waters_kJ_per_mol": -9.1}], "the_first_cluster's_B3LYP-D4_atoms_Å": "Au 0.000 0.000 0.000; O 3.536 -3.501 0.893; C 3.376 -2.670 -0.038; O 3.847 -2.736 -1.203; C 2.528 -1.421 0.255; O 1.263 -1.615 0.147; O 3.094 -0.351 0.522; O -1.169 1.614 -0.309; H -2.069 1.311 -0.557; O 0.431 2.260 -2.474; H 0.419 1.422 -2.992; H -0.208 2.100 -1.734; O 3.223 -0.679 -3.018; H 3.432 -1.403 -2.384; H 3.246 0.145 -2.483; O 2.139 -3.084 3.241; H 2.642 -3.237 2.405; H 1.417 -2.494 2.976; O -1.777 3.000 1.849; H -1.558 3.927 1.675; H -1.481 2.498 1.027; O 2.941 1.666 -1.447; H 2.025 1.907 -1.738; H 2.833 1.094 -0.659; O 5.101 -5.739 0.769; H 4.552 -4.917 0.839; H 5.887 -5.562 1.307; O 5.378 -4.915 -1.897; H 4.828 -4.117 -1.702; H 5.410 -5.363 -1.023; O -4.425 2.394 1.531; H -4.930 3.203 1.362; H -3.495 2.699 1.697; O 7.901 -4.138 -2.632; H 6.986 -4.419 -2.379; H 7.956 -4.311 -3.583; O -3.891 0.915 -0.740; H -4.265 1.365 -1.513; H -4.174 1.461 0.034; O 0.614 -0.226 -3.772; H 1.542 -0.479 -3.533; H 0.600 -0.209 -4.740; O 4.452 3.889 -0.861; H 3.886 3.101 -1.048; H 3.979 4.370 -0.166"}], "run_times": ["a search by a learned potential (OrbMol-v2, with a cheap continuum), with single points and forces by B3LYP-D4 in C-PCM water in PySCF, 2 runs (12 to 13 atoms): 145 to 172 s each on 16 vCPUs (AMD EPYC).", "relaxation of the likeliest forms by B3LYP-D4 in C-PCM water, in PySCF, 2 runs (12 to 13 atoms): 366 to 371 s each on 8 vCPUs (AMD EPYC, Intel Xeon).", "a search by a learned potential (OrbMol-v2, with a cheap continuum), with single points by B3LYP-D4 in C-PCM water in PySCF (3 atoms): 18 s on 8 vCPUs (AMD EPYC).", "relaxation of the likeliest forms by B3LYP-D4 in C-PCM water, in PySCF (3 atoms): 17 s on 4 vCPUs (AMD EPYC).", "vibrations by B3LYP-D4 in C-PCM water, in PySCF, 4 runs (3 to 10 atoms): 5 to 255 s each on 4 vCPUs (AMD EPYC, Intel Xeon).", "def2-TZVPD single points in PySCF, in four functionals in SMD water, and in ωB97M-V also in C-PCM and a vacuum, 7 runs (3 to 10 atoms): 11 to 302 s each on 4 vCPUs (AMD EPYC, Intel Xeon).", "a search for forms with more bound waters by a learned potential (OrbMol-v2, with a cheap continuum), with single points by B3LYP-D4 in C-PCM water in PySCF, 2 runs (12 to 13 atoms): 32 to 40 s each on 8 vCPUs (AMD EPYC).", "a search of outer waters by a learned potential (OrbMol-v2, with a cheap continuum), 3 runs (45 to 46 atoms): 441 to 644 s each on 32 vCPUs (AMD EPYC, Intel Xeon).", "relaxation with outer waters by B3LYP-D4 in C-PCM water, in PySCF, 3 runs (45 to 46 atoms): 439 to 1,179 s each on 16 vCPUs (AMD EPYC, Intel Xeon).", "def2-TZVPD single points in PySCF, in three functionals in SMD water, 3 runs (45 to 46 atoms): 1,000 to 1,370 s each on 16 vCPUs (AMD EPYC, Intel Xeon).", "vibrations with outer waters by B3LYP-D4 in C-PCM water, in PySCF, 4 runs (45 to 46 atoms): 1,026 to 1,704 s each on 32 vCPUs (AMD EPYC)."]}